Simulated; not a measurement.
{"formula": "Ba2YMn3O7", "space_group": "Pmmm", "property": "relaxed structure and formation energy", "method": {"name": "r²SCAN+U (U = 1.7 eV on Mn)", "program": "dft", "known_error": "On oxides and halides with a U in our tests, it missed measured formation enthalpies by 0.03 eV per atom and volumes by 1% on average. Its competing phases and elements may have used any of our builds. Put on one zero, their energies agreed within 0.13 meV per atom in nine of ten, but about one magnetic run in fifty ended in another state."}, "notes": ["A learned potential took the relaxation's first steps, and DFT finished it. No distortion of lower symmetry was looked for, except any that an order of spins or orbitals brings, so the crystal may be unstable against one.", "The hull is built from a list of measured and predicted phases of these elements, in the same method. Most of those were relaxed by a learned potential and then loosely by DFT, which in a few left the potential's cell as it was.", "The energies of the metals with a U, and of O₂, F₂ and Cl₂, each have a shift that is fitted to measured formation enthalpies.", "The states at the Fermi level are averaged over about 0.1 eV.", "A label such as Mn1 counts that element's sites, in the structure's order.", "The formation energy is relative to bcc Ba, hcp Y (ferromagnetic in r²SCAN, unlike the real metal; the moments lower that metal by about 40 meV per Y atom), Mn's fitted energy and O₂'s fitted energy.", "Our list of phases has no other structure of this formula, so none was compared.", "The relaxed crystal is itself among the listed phases, one from the Materials Project.", "r²SCAN+U can choose the wrong magnetic order, or give one to a crystal that really has none."], "caution": "Some of these results are doubtful; see the notes after them.", "values": {"formation_energy_eV_per_atom": -2.689, "energy_above_hull_meV_per_atom": 32, "band_gap_eV": 0.0, "states_at_fermi_level_per_eV_per_atom": 0.1, "unenhanced_sommerfeld_coefficient_mJ_per_K2_per_mol_of_atoms": 0.24, "density_g_per_cm3": 5.88, "volume_Å3_per_atom": 13.91, "magnetic_order": "antiferromagnetic", "kind_of_order_is_decided_in_this_method": false, "net_moment_μB_per_formula_unit": 0.0, "dimensions_of_bonding": 3, "is_polar": false, "nearest_neighbours_Å": {"Mn–O": 1.94, "Y–O": 2.41, "Ba–O": 2.8}, "neighbours": {"Ba": "10 O at 2.80 to 3.06 Å", "Y": "8 O (4 at 2.41 and 4 at 2.44 Å) [YO₈ cube]", "Mn1": "4 O (2 at 1.94 and 2 at 1.99 Å) [MnO₄ square]", "Mn2": "5 O (2 at 1.99, 2 at 2.03 and 1 at 2.09 Å) [MnO₅ square pyramid]", "O1 and O4": "2 Mn at 1.94 to 2.09 Å (180° apart) and 4 Ba at 2.80 to 2.85 Å", "O2 and O3": "2 Mn at 1.99 to 2.03 Å (159° apart), 2 Y at 2.41 to 2.44 Å and 2 Ba at 3.03 to 3.06 Å"}, "shortest_distances_of_other_pairs_Å": {"Y–Mn": 3.31, "Ba–Mn": 3.41, "Mn–Mn": 3.54, "Ba–Y": 3.73, "Ba–Ba": 3.91, "Y–Y": 3.91}, "lowest_mixture_of_other_formulas": [{"formula": "BaYMn2O5", "space_group": "P4/mmm", "share_of_atoms": 0.519, "formation_energy_eV_per_atom": -2.836, "structure_is_from": "the Materials Project"}, {"formula": "BaMn2O3", "space_group": "Immm", "share_of_atoms": 0.288, "formation_energy_eV_per_atom": -2.311, "structure_is_from": "the Materials Project"}, {"formula": "Ba4Mn2O7", "space_group": "Cmce", "share_of_atoms": 0.125, "formation_energy_eV_per_atom": -2.684, "structure_is_by_analogy": true}, {"formula": "BaY2O4", "space_group": "Pnma", "share_of_atoms": 0.067, "formation_energy_eV_per_atom": -3.67, "structure_is_from": "the Materials Project"}], "energy_above_that_mixture_meV_per_atom": 32}, "structure": {"cell": {"a": 3.914, "b": 3.987, "c": 11.584}, "sites": [["Ba", "2q", 0, 0, 0.3217], ["Y", "1a", 0, 0, 0], ["Mn", "1h", 0.5, 0.5, 0.5], ["Mn", "2t", 0.5, 0.5, 0.1526], ["O", "1d", 0.5, 0, 0.5], ["O", "2r", 0, 0.5, 0.1209], ["O", "2s", 0.5, 0, 0.1215], ["O", "2t", 0.5, 0.5, 0.3329]], "relaxed_in": "r²SCAN+U (U = 1.7 eV on Mn)", "before_relaxation": {"source": "a calculated one from the Materials Project", "space_group": "Pmmm", "cell": {"a": 3.947, "b": 4.072, "c": 11.854}, "sites": [["Ba", "2q", 0, 0, 0.319], ["Y", "1a", 0, 0, 0], ["Mn", "1h", 0.5, 0.5, 0.5], ["Mn", "2t", 0.5, 0.5, 0.154], ["O", "1d", 0.5, 0, 0.5], ["O", "2r", 0, 0.5, 0.1192], ["O", "2s", 0.5, 0, 0.1205], ["O", "2t", 0.5, 0.5, 0.3336]]}}, "notes_on_the_results": {"notes": ["Through its 10 O, Ba shares faces with 4 Ba, 1 Y and 4 Mn, edges with 1 Ba and 4 Mn, and corners with 6 Ba and 4 Y. Through its 8 O, Y shares faces with 2 Ba, edges with 4 Y and 8 Mn, and corners with 8 Ba. Through its 4 O, Mn1 shares edges with 8 Ba, and corners with 4 Mn (Mn–O–Mn 180°). Through its 5 O, Mn2 shares faces with 4 Ba, edges with 4 Y, and corners with 5 Mn (Mn–O–Mn 159 to 180°).", "The magnetic order is undecided, since the lowest states are too close to rank with confidence.", "Occupations of the d shells' natural orbitals, out of 1 for each spin, with U = 1.7 eV on Mn: Mn1, majority 1.00 × 3, 0.94, 0.60 and minority 0.34, 0.21, 0.09, 0.07, 0.05; Mn2, majority 1.00, 0.99 × 2, 0.95, 0.81 and minority 0.16, 0.10, 0.06 × 3.", "The electrons with a U may settle in several states, and this is the lowest that a search found in this cell.", "The crystal comes out as a metal with its U, which suits insulators: a U favours moments, and an order of charges or orbitals that would open a gap can be missed."]}, "run_times": {"relaxation_and_ground_state": ["The learned potential PET-OMat, first guess at the structure, which DFT may not use (13 atoms): 9 s on 4 vCPUs (AMD EPYC).", "r²SCAN+U single point, 8 runs (spin-polarised): from 18 s (13 atoms, 50 k-points) to 74 s (13 atoms, 96 k-points, light settings) on 4 vCPUs (AMD EPYC), summing to 4.0 min.", "r²SCAN+U single point, 18 runs (spin-polarised): from 14 s to 65 s (both of those: 26 atoms, 48 k-points, light settings) on 16 vCPUs (AMD EPYC), summing to 7.6 min.", "r²SCAN+U search for the lowest filling of the orbitals, 2 runs (12 k-points, spin-polarised, light settings): 34 s (13 atoms) and 1.8 min (26 atoms) on 4 vCPUs (AMD EPYC).", "r²SCAN+U relaxation, 8 runs (spin-polarised): from 31 s (13 atoms, 200 k-points, 6 steps) to 94 s (26 atoms, 280 k-points, 5 steps) on 16 vCPUs (AMD EPYC), summing to 7.5 min.", "r²SCAN+U single point with band energies (26 atoms, 280 k-points, bands at 134 k-points, spin-polarised): 76 s on 16 vCPUs (AMD EPYC).", "Together these used 4.8 vCPU-hours."]}}